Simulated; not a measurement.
{"title": "HF replacing OH on (*O)₃Sn(OH), with H₂O as the proton's relay, on α-cristobalite SiO₂(101) with 4.9 single silanols per nm²", "sort": "exchange of an end group", "process": "chemical etching, by neutral molecules or atoms in a vacuum, with no ions, light or solvent", "equation": "(*O)₃Sn(OH) + HF(g) + H₂O(g) → (*O)₃SnF + H₂O(g) + H₂O(g)", "notation": "A star marks an atom that is bound to the rest of the solid, a dot a dangling bond, and (g) one molecule or atom in the gas.", "surface": "α-cristobalite SiO₂(101) with 4.9 single silanols per nm². Sn took the place of the reacting Si atom.", "molecules": ["HF, hydrogen fluoride", "H₂O, water"], "series": [{"series": "A molecule breaks one of a surface atom's bonds (the etchant: HF; the surface: α-cristobalite SiO₂(101) with 4.9 single silanols per nm²; the site: 1; the bond: to OH; the atom's end groups: (OH); the atom's bonds to the solid: 3; the reacting element: Sn)", "what_changes": "the proton's relay", "here": "H₂O"}, {"series": "A molecule breaks one of a surface atom's bonds (the etchant: HF; the proton's relay: H₂O; the surface: α-cristobalite SiO₂(101) with 4.9 single silanols per nm²; the site: 1; the bond: to OH; the atom's end groups: (OH); the atom's bonds to the solid: 3)", "what_changes": "the reacting element", "here": "Sn"}], "method": {"slab": "The slab was cut from the bulk crystal, with two sheets of tetrahedra. Its lowest layers are held at the bulk's places, and their cut bonds are capped with H. Its top was annealed with the learned potential PET-MAD-S 1.6, and r²SCAN+rVV10 then chose among several forms. For this record DFT relaxed all but the 40 held atoms of the slab's 112 (SnSi₃₁H₁₆O₆₄), in a periodic cell of 12.86 by 12.86 Å at 99° (1.63 nm²) that is 25 Å high. The cell's sides and the held atoms' places were set beforehand, with our DFT code, another plane-wave PAW code.", "dft": "Plane-wave PAW DFT in VASP 6.6.1, with a cutoff of 500 eV, the Γ point alone, Gaussian smearing of 0.01 eV and a dipole correction. Each gas is one molecule in a box, at the same cutoff. The PAW datasets are VASP's F_GW_new, H_GW, O_GW_new, Si and Sn_d, whose projectors are applied in real space on slabs. Structures were converged on r²SCAN+rVV10's own forces, to 0.03 eV/Å unless a doubt says otherwise, by our optimiser, in which a learned potential only chooses the next point. Each energy is then a single point from a fresh start, with its total moment held at a whole number. Where a closed shell on a slab had orbitals that polarise easily, or a narrow gap, a start with opposed moments was tried too, and a triplet if that won, if the gap was narrow or, in r²SCAN+rVV10, if one atom had filled and empty levels close together. A molecule with a small gap was tried at other total moments. Other methods began from r²SCAN+rVV10's moments, and on a slab kept an open shell's total. The lowest state is given, and that search can miss a lower one. The values in HSE06-D3(BJ), rev-vdW-DF2 and RPBE are such single points on r²SCAN+rVV10's structures, and not those methods' own minima or saddles. RPBE has no dispersion term, so can put a state that dispersion binds, as it does a large adsorbed molecule, far too high. Short launches in RPBE start each run, seed its spins, and print the charges of r²SCAN+rVV10's orbitals, which they then hold still. Their energies and forces, of which VASP can warn, aren't used. HSE06's exact exchange is on VASP's coarser grid (PRECFOCK = Fast), which by an estimate puts about 1% of such cases off by 0.02 to 0.05 eV, or over 10% of a small value.", "search": "Paths were searched with the potential PET-MAD (PET-MAD-S 1.6, learned from r²SCAN without spin), with D3(BJ) added. From 1 choice of reacting atoms it relaxed 179 poses with the bonds half made, tried to climb from 26 of them to saddles, and drove the bonds from 16 other starts, and found 19 paths, repeats included. 5 of the lowest paths were then tried in DFT. The record gives one that runs downhill from the gas if there is one, and otherwise the lowest, preferring those without side reactions. Each saddle has a negative curvature in DFT, and was followed down on both sides. A lower path, or another reaction altogether, may exist. Any barrier between the gas and the path's start wasn't searched for in DFT. Beside those counts, a second search from 40 new starts, with another learned potential, offered DFT two further paths. The lowest product was also sought by a second search, from new starts. Adsorbed forms were then sought again, by 234 relaxations on PET-MAD, this time also keeping those in which a proton passes to a base. DFT relaxed none of the new forms.", "clusters": "A value “on a cluster” is the slab's in HSE06-D3(BJ), plus the named method's less HSE06-D3(BJ)'s on H7FO5Sn, which is cut from each structure around the reacting atoms, with H on its 3 cut bonds. A gas is its own cluster. Those runs are PySCF's, all-electron and scalar-relativistic (X2C), with density fitting and no counterpoise correction. The functionals are in x2c-TZVPPall with added diffuse functions, and the VV10 and rVV10 terms are evaluated on densities that were converged without them. CCSD(T) is on restricted Hartree–Fock orbitals in x2c-TZVPPall, with a frozen core, and without the empty natural orbitals that MP2 and HSE06 hardly fill. MP2 adds those orbitals and the step to x2c-QZVPPall with diffuse functions, without extrapolating. Whatever the cluster leaves out, such as most of a molecule's binding by dispersion, stays the hybrid's. In six steps of deposition, ωB97M-V's values on a cluster lay a mean 0.07 eV (6%) from its values on the whole slab in our DFT code, mostly binding more, and 0.19 eV (25%) for one adsorption.", "zero_point_terms": "They are harmonic, from the vibrations of 11 atoms at and around the reacting bonds, with all the others held. DFT's are from central differences of 0.03 Å, which soften the turning of an X–H, so that a free H₂'s or HF's reads up to about 200i cm⁻¹. "}, "known_errors": ["Where 17 saddles from the same search were set against experiments, mostly for small molecules on silicon and metals, r²SCAN+rVV10's energy from the gas was off by 0.38 eV on average (70% of their mean size), and too low in 16. Against seven measured activation energies of eliminations from silanes, halodisilanes and germanes in the gas, r²SCAN+rVV10 with zero-point terms was off by 0.18 eV on average (8%), and missed our mark on the changes between like reactions (0.28 eV off, or about 100% of their mean size). On those molecules ωB97M-V (7%) and CCSD(T) (5%) met our marks. The highest step of one atom's removal didn't predict the measured activation energies of eight whole etches of Si and SiO₂, and missed our mark. Three of those, all by halogens or their atoms, had a stage for which no path to a stable product was found, and the other five were off by 0.8 eV on average (about 80%). These checks, and any counts of repeated searches, are from calculations in our DFT code, another code. The quickest 26 of 28 steps that were searched afresh in both codes had the same sort of outcome, though in one a search found only a part of the path. Their r²SCAN+rVV10 barriers and other energies differed by a mean 0.018 eV (under 2%), and by at most 0.05 eV but for two reaction energies (0.13 and 0.28 eV), whose searches probably found different products. The other 2 weren't compared.", "In a random 44 steps with a whole barrier, a harder search from another seed moved that by a mean 0.04 eV (3%), and lowered no highest saddle by over 0.05 eV, but in two it found only a barrier 0.3 or 0.5 eV (5 or 48%) higher. Of eight with a partial or stray path, it lowered one by 1.05 eV (75% of those barriers' mean). Of 11 with no barrier, it gave a saddle in one. ", "Energies are electronic ones, extrapolated to no smearing, with no zero-point, thermal or entropy terms and no spin–orbit coupling. They hold for this slab and coverage, and the slab's size wasn't varied for this case.", "A lower adsorbed form may still lie nearby. "], "doubts": ["Some of these results are doubtful; see the notes after them."], "reacting_bonds": {"mechanism_searched": "The reacting Sn atom gains F, and the O atom from which it parts gains H. The proton goes by way of H₂O, which takes it and gives up one of its own.", "site_and_mechanism": "by a relay", "bonds_to_form": ["Sn81–F113", "O115–H114", "O105–H116"], "bonds_to_break": ["F113–H114", "O115–H116", "Sn81–O105"]}, "outcome": "One saddle was found on the path. The step's largest rise is from the adsorbed complex to the products apart.", "values": [{"quantity": "barrier, for a later part of the step", "definition": "The energy of the saddle less that of the adsorbed complex. The path itself starts 0.04 eV above the latter, and no barrier between those two was calculated.", "eV": {"r²SCAN+rVV10": 0.33, "CCSD(T) on a cluster": 0.18, "HSE06-D3(BJ)": 0.24, "rev-vdW-DF2": 0.31, "RPBE": 0.2, "ωB97M-V on a cluster": 0.23}, "agreement": "The slab's 3 methods with dispersion span 0.09 eV, or 27% of r²SCAN+rVV10's value.", "zero_point_term_to_add_eV": {"r²SCAN+rVV10": 0.02}}, {"quantity": "saddle's energy from the gas, for a later part of the step", "definition": "The energy of the saddle less that of the reactants apart. It's negative where the saddle lies below the gas's level.", "eV": {"r²SCAN+rVV10": -1.42, "CCSD(T) on a cluster": -1.23, "HSE06-D3(BJ)": -1.27, "rev-vdW-DF2": -1.23, "RPBE": -0.62, "ωB97M-V on a cluster": -1.3}, "agreement": "The slab's 3 methods with dispersion agree on the sign, and span 0.19 eV, or 13% of r²SCAN+rVV10's value. RPBE, without dispersion, has the same sign as r²SCAN+rVV10.", "zero_point_term_to_add_eV": {"r²SCAN+rVV10": 0.21}}, {"quantity": "reverse barrier, for a part of the step", "definition": "The energy of the saddle less that of the path's end.", "eV": {"r²SCAN+rVV10": 0.08, "CCSD(T) on a cluster": 0.13, "HSE06-D3(BJ)": 0.13, "rev-vdW-DF2": 0.13, "RPBE": 0.26, "ωB97M-V on a cluster": 0.11}, "agreement": "The slab's 3 methods with dispersion span 0.05 eV.", "zero_point_term_to_add_eV": {"r²SCAN+rVV10": 0.0}}, {"quantity": "largest rise", "definition": "Each method's own largest rise from one state to a later one, between the reactants and the products, among the states that it calculated. In r²SCAN+rVV10 it's from the adsorbed complex to the products apart.", "eV": {"r²SCAN+rVV10": 1.65, "CCSD(T) on a cluster": 1.33, "HSE06-D3(BJ)": 1.41, "rev-vdW-DF2": 1.47, "RPBE": 0.62, "ωB97M-V on a cluster": 1.42}, "agreement": "The slab's 3 methods with dispersion span 0.24 eV, or 15% of r²SCAN+rVV10's value.", "zero_point_term_to_add_eV": {"r²SCAN+rVV10": -0.19}}, {"quantity": "adsorption energy", "definition": "The energy of the adsorbed complex less that of the reactants apart. It's negative where the gas binds, before it reacts. Only places near the reacting sites were searched.", "eV": {"r²SCAN+rVV10": -1.75, "CCSD(T) on a cluster": -1.41, "HSE06-D3(BJ)": -1.51, "rev-vdW-DF2": -1.54, "RPBE": -0.82, "ωB97M-V on a cluster": -1.53}, "agreement": "The slab's 3 methods with dispersion agree on the sign, and span 0.24 eV, or 14% of r²SCAN+rVV10's value. RPBE, without dispersion, has the same sign as r²SCAN+rVV10.", "zero_point_term_to_add_eV": {"r²SCAN+rVV10": 0.19}}, {"quantity": "reaction energy", "definition": "The energy of the products apart less that of the reactants apart. It's negative where the step releases energy. The surface after was relaxed from this path's end, and may not be in its lowest form.", "eV": {"r²SCAN+rVV10": -0.09, "CCSD(T) on a cluster": -0.08, "HSE06-D3(BJ)": -0.09, "rev-vdW-DF2": -0.07, "RPBE": -0.25, "ωB97M-V on a cluster": -0.11}, "agreement": "The slab's 3 methods with dispersion agree on the sign, and span 0.02 eV. RPBE, without dispersion, has the same sign as r²SCAN+rVV10.", "zero_point_term_to_add_eV": {"r²SCAN+rVV10": 0.0}}, {"quantity": "reaction energy before anything leaves", "definition": "The energy of the path's end less that of the reactants apart.", "eV": {"r²SCAN+rVV10": -1.5, "CCSD(T) on a cluster": -1.36, "HSE06-D3(BJ)": -1.4, "rev-vdW-DF2": -1.36, "RPBE": -0.87, "ωB97M-V on a cluster": -1.41}, "agreement": "The slab's 3 methods with dispersion agree on the sign, and span 0.14 eV, or 9% of r²SCAN+rVV10's value. RPBE, without dispersion, has the same sign as r²SCAN+rVV10.", "zero_point_term_to_add_eV": {"r²SCAN+rVV10": 0.22}}, {"quantity": "desorption energy of what leaves", "definition": "The energy of the products apart less that of the path's end. It includes the surface's relaxation afterwards, and no barrier to it was searched for.", "eV": {"r²SCAN+rVV10": 1.41, "CCSD(T) on a cluster": 1.28, "HSE06-D3(BJ)": 1.31, "rev-vdW-DF2": 1.29, "RPBE": 0.62, "ωB97M-V on a cluster": 1.3}, "agreement": "The slab's 3 methods with dispersion agree on the sign, and span 0.12 eV, or 9% of r²SCAN+rVV10's value. RPBE, without dispersion, has the same sign as r²SCAN+rVV10.", "zero_point_term_to_add_eV": {"r²SCAN+rVV10": -0.21}}], "notes": ["A separate search over sites and conformers found no product of this equation alone that lies more than 0.05 eV below this path's.", "No rate is given, since the barrier or the vibrations that were calculated don't support one."], "states": {"about": "All of these are r²SCAN+rVV10's, unless a key names another method. An atom's number is its place in the cell, and a bonded neighbour is any atom within about 1.3 times the sum of the covalent radii, which at a saddle can be a mere contact. Energies count from the surface before the step, with any arriving gas far away. An imaginary wavenumber is from DFT's curvature along a direction that the optimiser's model gave, so its size is roughly a lower limit. Stiff vibrations are the harmonic ones above 1300 cm⁻¹, of the atoms around the reacting bonds alone. A slab's gap and edges are those of the whole thin slab at its k-points, surface states and underside included, so they aren't the material's own. Where a molecule has no bound empty level, its LUMO is a state of its box. The dipole is the whole cell's, and is positive where its positive end is on top. Bader's charges are from VASP's smooth valence density, in basins that critic2 found, and in tests lay up to 0.23 e from those of our DFT code (about 6% of Si's, and 10% of H's). ", "in_order": [{"state": "the surface before the step", "is": "a minimum", "lengths_Å": {"Sn81–O105": 1.95}, "stiff_vibrations_per_cm": [3616], "bonded_neighbours_Å": {"Sn81": "O85 1.93, O57 1.94, O78 1.94, O105 1.95", "O105": "H109 0.97, Sn81 1.95"}, "bader_charges_e": {"Sn81": 2.5, "O105": -1.24}, "gap_eV": {"r²SCAN+rVV10": 5.03, "HSE06-D3(BJ)": 6.24}, "band_edges_from_the_vacuum_eV": {"r²SCAN+rVV10": {"highest_filled": -8.28, "lowest_empty": -3.25}, "HSE06-D3(BJ)": {"highest_filled": -9.16, "lowest_empty": -2.92}}, "dipole_e_Å": -0.07}, {"state": "the first arriving gas", "is": "a molecule of HF", "lengths_Å": {"F113–H114": 0.92}, "stiff_vibrations_per_cm": [4055], "bonded_neighbours_Å": {"F113": "H114 0.92", "H114": "F113 0.92"}, "bader_charges_e": {"F113": -0.77, "H114": 0.77}, "homo_lumo_gap_eV": {"r²SCAN+rVV10": 9.72, "HSE06-D3(BJ)": 10.73}}, {"state": "the second arriving gas", "is": "a molecule of H₂O", "lengths_Å": {"O115–H116": 0.96}, "stiff_vibrations_per_cm": [1629, 3778, 3882], "bonded_neighbours_Å": {"O115": "H116 0.96, H117 0.96", "H116": "O115 0.96"}, "bader_charges_e": {"O115": -1.25, "H116": 0.62}, "homo_lumo_gap_eV": {"r²SCAN+rVV10": 7.19, "HSE06-D3(BJ)": 7.95}}, {"state": "the adsorbed complex", "is": "a minimum off the path, the lowest that was found with the gas whole, which may lie at another site", "energy_eV": -1.75, "lengths_Å": {"O115–H114": 2.54, "F113–H114": 1.05, "O115–H116": 0.97, "O115–Sn81": 2.25, "H114–O105": 1.32}, "stiff_vibrations_per_cm": [1401, 1649, 1916, 3351, 3420, 3716], "bonded_neighbours_Å": {"Sn81": "O85 1.93, O78 1.95, O57 1.97, O105 2.00, O115 2.25", "O105": "H109 0.99, Sn81 2.00", "F113": "H114 1.05", "H114": "F113 1.05", "O115": "H116 0.97, H117 0.98, Sn81 2.25", "H116": "O115 0.97"}, "bader_charges_e": {"Sn81": 2.57, "O105": -1.3, "F113": -0.79, "H114": 0.72, "O115": -1.27, "H116": 0.67, "sum over the atoms from the gas": 0.02}, "gap_eV": {"r²SCAN+rVV10": 5.38, "HSE06-D3(BJ)": 6.58}, "dipole_e_Å": 0.03, "other_bonds_since_the_reactants": "Sn81–O115 formed"}, {"state": "the path's start", "is": "a minimum", "energy_eV": -1.7, "lengths_Å": {"Sn81–F113": 1.96, "O115–H114": 0.97, "O105–H116": 0.97, "F113–H114": 1.95, "O115–H116": 2.69, "Sn81–O105": 2.29}}, {"state": "the saddle", "is": "a saddle", "energy_eV": -1.42, "lengths_Å": {"Sn81–F113": 1.92, "O115–H114": 0.97, "O105–H116": 0.96, "F113–H114": 1.95, "O115–H116": 2.82, "Sn81–O105": 3.4}, "angles_deg": {"H114–F113–Sn81": 125, "O105–Sn81–F113": 53, "F113–H114–O115": 153, "H116–O115–H114": 62, "O115–H116–O105": 118, "Sn81–O105–H116": 83}, "stiff_vibrations_per_cm": [1653, 1667, 3474, 3547, 3725, 3825], "bonded_neighbours_Å": {"Sn81": "O85 1.91, O57 1.92, O78 1.93, F113 1.92", "O105": "H116 0.96, H109 0.98", "F113": "Sn81 1.92", "H114": "O115 0.97", "O115": "H114 0.97, H117 0.98", "H116": "O105 0.96"}, "bader_charges_e": {"Sn81": 2.56, "O105": -1.31, "F113": -0.71, "H114": 0.67, "O115": -1.32, "H116": 0.66}, "gap_eV": {"r²SCAN+rVV10": 4.49, "HSE06-D3(BJ)": 5.79}, "dipole_e_Å": -0.13}, {"state": "the path's end", "is": "a minimum", "energy_eV": -1.5, "lengths_Å": {"Sn81–F113": 1.92, "O115–H114": 0.97, "O105–H116": 0.96, "F113–H114": 1.96, "O115–H116": 3.03, "Sn81–O105": 4.33}, "stiff_vibrations_per_cm": [1647, 1668, 3521, 3565, 3737, 3811], "bonded_neighbours_Å": {"Sn81": "O85 1.91, O78 1.92, O57 1.92, F113 1.92", "O105": "H116 0.96, H109 0.98", "F113": "Sn81 1.92", "H114": "O115 0.97", "O115": "H114 0.97, H117 0.97", "H116": "O105 0.96"}, "bader_charges_e": {"Sn81": 2.56, "O105": -1.26, "F113": -0.72, "H114": 0.66, "O115": -1.31, "H116": 0.63}, "gap_eV": {"r²SCAN+rVV10": 4.5, "HSE06-D3(BJ)": 5.83}, "dipole_e_Å": -0.16}, {"state": "the surface after the step", "is": "a minimum", "lengths_Å": {"Sn81–F113": 1.9}, "bonded_neighbours_Å": {"Sn81": "F113 1.90, O85 1.92, O57 1.93, O78 1.93", "F113": "Sn81 1.90"}, "bader_charges_e": {"Sn81": 2.56, "F113": -0.69}, "gap_eV": {"r²SCAN+rVV10": 4.97, "HSE06-D3(BJ)": 6.22}, "band_edges_from_the_vacuum_eV": {"r²SCAN+rVV10": {"highest_filled": -8.27, "lowest_empty": -3.31}, "HSE06-D3(BJ)": {"highest_filled": -9.18, "lowest_empty": -2.96}}, "dipole_e_Å": -0.09}, {"state": "the first leaving gas", "is": "a molecule of H₂O", "lengths_Å": {"O105–H116": 0.96}, "stiff_vibrations_per_cm": [1629, 3778, 3882], "bonded_neighbours_Å": {"O105": "H109 0.96, H116 0.96", "H116": "O105 0.96"}, "bader_charges_e": {"O105": -1.21, "H116": 0.61}, "homo_lumo_gap_eV": {"r²SCAN+rVV10": 7.2, "HSE06-D3(BJ)": 7.95}}, {"state": "the second leaving gas", "is": "a molecule of H₂O", "lengths_Å": {"O115–H114": 0.96}, "stiff_vibrations_per_cm": [1628, 3777, 3881], "bonded_neighbours_Å": {"H114": "O115 0.96", "O115": "H117 0.96, H114 0.96"}, "bader_charges_e": {"H114": 0.61, "O115": -1.22}, "homo_lumo_gap_eV": {"r²SCAN+rVV10": 7.2, "HSE06-D3(BJ)": 7.95}}]}, "structures": {"about": "Positions in Å of the reacting groups and the atoms that hold them, with the vacuum along +z. The minima and saddles are r²SCAN+rVV10's. The slab is periodic in its plane, so two bonded atoms may be printed a cell apart.", "the path's start": "O57 5.16 10.83 11.69; O78 3.45 13.09 12.59; Sn81 5.05 12.13 13.14; O85 6.40 13.50 12.91; O105 3.77 10.56 14.21; H109 3.96 9.62 13.89; F113 5.72 11.91 14.97; H114 6.47 10.16 15.40; O115 6.43 9.19 15.47; H116 4.17 10.61 15.10; H117 7.32 8.87 15.22", "the saddle": "O57 5.13 10.83 11.69; O78 3.43 13.13 12.55; Sn81 5.09 12.27 12.97; O85 6.49 13.59 12.94; O105 3.24 10.13 14.84; H109 3.60 9.31 14.44; F113 5.40 11.74 14.79; H114 6.36 10.12 15.33; O115 6.41 9.17 15.50; H116 3.87 10.39 15.53; H117 7.32 8.91 15.25", "the path's end": "O57 5.11 10.87 11.62; O78 3.42 13.26 12.50; Sn81 5.05 12.31 12.89; O85 6.51 13.54 12.97; O105 2.77 9.55 15.32; H109 3.32 8.98 14.75; F113 5.01 11.58 14.66; H114 6.17 10.14 15.32; O115 6.32 9.20 15.50; H116 3.41 9.96 15.92; H117 7.23 9.00 15.23"}, "notes_on_the_results": {"doubts": ["At the path's start F113–H114 and O115–H116 parted already. No saddle was located for that, and one may lie higher.", "One of the potential's lowest adsorbed complexes reacted as DFT relaxed it, by this step or another, so there may be a way with no barrier."]}, "run_times": ["search for the step's paths with the learned potential PET-MAD and D3(BJ) (117 atoms): 6,312 s on 16 vCPUs (Intel Xeon).", "starts for a second search with the learned potential PET-MAD and D3(BJ) (117 atoms): 549 s on 8 vCPUs (AMD EPYC).", "searches for saddles and their ends with a learned potential, and not DFT (117 atoms): 120 s on one shared H100.", "single points on a second search's paths with the learned potential PET-MAD and D3(BJ) (117 atoms): 158 s on 4 vCPUs (AMD EPYC).", "search for the lowest product with the learned potential PET-MAD and D3(BJ), 2 runs (114 to 117 atoms): 204 to 334 s each on 16 vCPUs (AMD EPYC, Intel Xeon).", "first guesses at the step's saddles with the learned potential PET-MAD and D3(BJ) (114 atoms): 276 s on 16 vCPUs (AMD EPYC).", "relaxations with a learned potential, and not DFT (111 atoms): 26 s on one shared H100.", "checks of the proposed structures with the learned potential PET-MAD and D3(BJ) (114 atoms): 40 s on 8 vCPUs (Intel Xeon).", "search for adsorbed complexes with the learned potential PET-MAD and D3(BJ), 2 runs (117 atoms): 862 to 975 s each on 16 vCPUs (AMD EPYC, Intel Xeon).", "single points of a molecule or a capped cluster in HSE06-D3(BJ), ωB97M-V, r²SCAN+rVV10, in a triple-zeta basis, in PySCF, 9 runs (2 to 14 atoms): 10 to 92 s each on 8 vCPUs (AMD EPYC, Intel Xeon).", "CCSD(T) of a molecule or a capped cluster in a triple-zeta basis, with MP2 in a quadruple-zeta one, in PySCF, 6 runs (2 to 9 atoms): 6 to 95 s each on 8 vCPUs (AMD EPYC).", "CCSD(T) of a molecule or a capped cluster in a triple-zeta basis, with MP2 in a quadruple-zeta one, in PySCF, 3 runs (14 atoms): 321 to 396 s each on 16 vCPUs (AMD EPYC)."]}